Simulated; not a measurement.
{"formula": "K3Y2USe6", "space_group": "C2/m", "property": "magnetic ground state among collinear orders", "method": {"name": "r²SCAN+rVV10", "program": "dft", "known_error": "On compounds of Ce, Yb and the actinides in our tests, it told rightly whether a magnet has a net moment or is an antiferromagnet in 29 of 41, and gave moments to 30 of 43 that have no magnetic order. Its competing phases and elements may have used any of our builds. Put on one zero, their energies agreed within 0.13 meV per atom in nine of ten, but about one magnetic run in fifty ended in another state."}, "notes": ["The moments are spins alone, and a site's is that within a sphere whose radius is about 0.4 of its atom's shortest bond.", "The values with spin–orbit coupling rest on a further run, with no atom moved and the spins started along c. All the others leave it out. A small change in an actinide's spin doesn't show that the coupling matters little.", "A partly filled 5f shell has several states in r²SCAN, and a calculation can end in one that is up to 0.1 eV per atom above the lowest, with another gap and another ranking of the magnetic orders.", "The moments on uranium are the spins alone, without the orbital moment, which opposes the spin and is usually as large or larger. The real moments on uranium, and their order, may be quite different, or they may vanish.", "r²SCAN puts the filled 5f levels of uranium too high and the empty ones too low, so the real gap may be much wider than r²SCAN's.", "The ground state's two gaps alone don't show whether spin–orbit coupling has inverted the bands.", "With spin–orbit coupling a gap in r²SCAN+rVV10 is usually too narrow, unless the bands are inverted, so it needn't be nearer the real one than the gap without."], "caution": "Some of these results are doubtful; see the notes after them.", "structure": {"cell": {"a": 7.319, "b": 12.677, "c": 7.945, "beta": 107.89}, "sites": [["K", "2a", 0, 0, 0], ["K", "4g", 0, 0.3346, 0], ["Y", "4h", 0, 0.1668, 0.5], ["U", "2d", 0, 0.5, 0.5], ["Se", "4i", 0.2294, 0, 0.7097], ["Se", "8j", 0.2403, 0.3298, 0.71]], "relaxed_in": "r²SCAN+rVV10", "starting_structure": "a calculated one from the Alexandria database"}, "values": {"magnetic_order": "ferromagnetic", "kind_of_order_is_decided_in_this_method": false, "net_moment_μB_per_formula_unit": 3.0, "magnetisation_T": 0.1, "site_moments_μB": {"U": 2.7}, "with_spin_orbit": {"sizes_of_spin_moments_μB": {"U": 2.56}, "net_spin_moment_μB_per_formula_unit": 2.88}, "without_it_on_the_same_k_points": {"sizes_of_spin_moments_μB": {"U": 2.7}, "net_spin_moment_μB_per_formula_unit": 3.0}, "list_of_orders": [{"order": "spins opposed in 1/3 of the U–U pairs at 7.32 Å and none at 7.95 Å", "energy_meV_per_magnetic_atom": -0.5}, {"order": "spins opposed in 2/3 of the U–U pairs at 7.32 Å and all at 7.95 Å", "energy_meV_per_magnetic_atom": -0.2}, {"order": "spins opposed in 2/3 of the U–U pairs at 7.32 Å and none at 7.95 Å", "energy_meV_per_magnetic_atom": -0.2}, {"order": "parallel spins", "energy_meV_per_magnetic_atom": 0}]}, "ground_state": {"method": "r²SCAN+rVV10", "program": "dft", "energy_above_hull_meV_per_atom": 4}, "notes_on_the_results": {"notes": ["By their coarse meshes of k-points, the list's energies can be several meV off.", "The magnetic order is undecided, since the lowest states are too close to rank with confidence. One of them has opposed spins and no net moment, and the values are for another.", "No state is clearly lower than this one, of those found from eight collinear starts. The list's distances and energies, per U, are from rougher runs with fewer k-points, on the structure relaxed from parallel spins. With the full k-points, and relaxed only where that promised a gain, the best other state lies 0.1 meV per U lower. That is so slight that parallel spins are shown by convention. The gap depends on the order: in r²SCAN+rVV10 and on the same k-points, another state, with opposed spins and no net moment, has a gap that is 0.10 eV wider. The list leaves out further states, from +37 up."]}}